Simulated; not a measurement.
{"subject": "A step of wet etching: the Ti–N bond of TiF₃–NH₂, attacked in water by HO₂⁻, keeping its O–O bond, with 3 further water molecules", "context": "The cluster is a free molecule that stands for one site of the oxidised surface of a nitride of Ti, with no lattice to hold it. A metal starts with at most four neighbours here, fewer than it has in many solids, and so may react far more easily than its film. Its levels include its uptake of water, which is taken to be fast, so they aren't like for like with a nonmetal's. It can take up only the case's own few waters, which it shares with any second metal, so it may still have too few. The etchant is met in the SC-1 clean. Clusters and etchants are crossed systematically, so this needn't be a workable etch, and one step's rate isn't a film's etch rate.", "cluster_smiles": "[F][Ti:1]([F])([F])[NH2:2]", "etchant_smiles": "[O-:3]O", "numbered_atoms": "1 is the centre, 2 leaves it, and 3 or an atom like it attacks. Protons on N, O, S and halogens are free to move, so the names are of the starting forms.", "total_charge": -1, "method": {"search": "A learned potential (OrbMol-v2), with a correction for the solvent that we fitted to DFT, searched at random for the complexes, intermediates and saddles, with protons passing directly or by way of the other molecules. It kept only paths on which the named etchant breaks the named bond, though a water may bind the centre too, and which leave the cluster's other bonds whole. So an attack by another of the molecules, on another bond or on a capping group may be faster. Most of that search ran on a quicker network that we taught to copy the potential, which then refined the lowest. A second search tried more of the waters on each metal, and other ways of sharing them and their protons, at the minima and saddles of the likelier paths, and a third did so again at those that then seemed to decide the barrier. DFT converged those that seemed clearly lower, and ωB97M-V chose among them. B3LYP-D4 binds each of a metal's ligands about 10 kJ/mol more weakly than ωB97M-V. That, and its liking for H₃O⁺, were then allowed for in choosing those forms, the paths and the side wells. All structures are closed shells, so no path by way of radicals, or of the solid's own electrons and holes, was searched.", "structures_and_vibrations": "B3LYP-D4 in PySCF, in a C-PCM continuum of water with SMD's radii (but at least 2 Å for metals), then converged the lowest candidates, followed each saddle downhill to both its ends by relaxations in short steps, and gave the vibrations, by differences of its forces. Its basis is def2-SVP on H to F, and def2-TZVP on heavier atoms without the main groups' f functions, with diffuse functions on N, chalcogens and halogens. Every structure, vibration and energy here is from DFT or beyond. ", "energies": "Final energies are single points by PySCF, in the def2-TZVPD basis with density fitting, in SMD's continuum of water at 25 °C, with SMD18's radii for Br and I and at least 2 Å for each metal. Elements past Kr have def2's scalar-relativistic core potentials, and there is no other relativity, no spin–orbit coupling and no counterpoise correction. The second continuum is C-PCM, with 1.2 times the van der Waals radii (1.32 Å for H, and at least 2.4 Å for metals) and no surface tensions. The values in a vacuum are on the same structures. There most ions with two or more negative charges don't bind their last electrons, which only the basis holds in. CCSD(T) is a composite estimate of its basis limit in a vacuum, with ωB97M-V's solvation energy added: Hartree–Fock in quadruple zeta, MP2's correlation extrapolated from triple and quadruple zeta (both by PySCF), and Psi4's DLPNO-CCSD(T) less its local MP2 in triple zeta, with its normal cut-offs, but for a tight one on pairs and looser ones on triples. The bases are jun-cc-pV(n+d)Z for H, B to F and Al to Cl, cc-pwCVnZ for the d block, and aug-cc-pwCVnZ less its highest diffuse shell for the heavier p block, with core potentials from Cu on. The d block's outer cores and the heavier p block's d shells are correlated, and other cores are frozen. On 14 small reactions of ours, the local approximation was 0.014 eV (0.6% of their mean size) from canonical CCSD(T) on average, and at most 0.04 eV (3%), and bound every complex a little too weakly.", "charges_and_bond_orders": "Charges, Wiberg's bond orders (both in intrinsic atomic orbitals) and frontier levels are ωB97M-V's in SMD. Atoms are numbered by their lines in that point's own structure, and angles are in degrees.", "free_energies": "A free energy adds to each method's energy the zero-point and thermal terms of a rigid rotor and harmonic oscillator, with Grimme's free-rotor entropy for soft modes, at 1 mol/L. Each state is the lowest arrangement that was found for it, with no symmetry number or entropy of conformers, so values are for one bond. Changes of conformer and of hydrogen bonds, the moves of protons away from an intermediate's centre or within the reactants' and products' complexes, and a metal's uptake of water are all taken to be fast.", "barriers_and_rates": "The barrier is the largest rise in free energy along the path, from the separate reactants, their complex, or any intermediate that is reached before that rise's top. B3LYP-D4, with estimated thermal terms, judges which minima off the path are so reached. But where such a minimum seemed deep enough to raise the barrier, and its way in lay within about 30 kJ/mol of that top, ωB97M-V at 25 °C settles it for all methods. Every method's barrier is along the path that is lowest by ωB97M-V, which needn't be its own lowest. Rates are Eyring's, with no tunnelling or recrossing. The continuum is that of pure water at 25 °C at every temperature, which is a rough stand-in for a hot or concentrated bath, and its own entropy is counted in the energy. Bringing molecules together costs a gas's entropy here, so a barrier from the separate reactants probably grows too fast with temperature, by roughly 15 kJ/mol in 100 K, and these rates give no reliable activation energy."}, "known_errors": "These calculations missed their check against measurements, in every method. On 31 measured rates of molecules in water, ωB97M-V's barriers are 13 kJ/mol (17%) off on average, which is over a hundredfold in rate. It orders 49 of 53 clearly different pairs of molecules' rates rightly, but its differences are about as far off as the measured ones are large. Against 19 etch rates of Si, Ge and their compounds, each taken as one site's barrier, it's 27 kJ/mol (30%) off, and orders only 16 of 21 clear pairs rightly, so it doesn't predict selectivities. Its 22 activation energies are 30 kJ/mol (51%) too low on average. No molecule tested an oxidation, fluoride's attack on Si, or any bond of Si or Ge but Si–O, and nothing tested HfO₂, ZrO₂, a low-k film or any III–V compound but AlN. For metals, ωB97M-V's barriers are 15 kJ/mol (29%) too low on average for eight exchanges on dissolved Al and Ga. Against nine etch rates of metals' oxides they are 44 (54%) too low, and order only 8 of 14 clear pairs rightly. In our own tests, three new searches in place of the one, with an earlier and less thorough way of following them up, moved 102 barriers by 4 kJ/mol (6%) on average, 13 of them by over 10, and by at most 26. Converging and vibrating the structures again in a triple-zeta basis on every atom moved 21 smaller cases' barriers by 1.2 kJ/mol (1.4%) on average, and by at most 4. The forces leave out the grid's response. Adding it, on a finer grid, moved 34 structures' free energies by 0.3 kJ/mol on average (0.4% of a typical barrier), and by at most 3.", "separate_reactants": {"about": "The zero of every level is the cluster alone at 1 mol/L, and the etchant together with its waters at 1 mol/L, each in the continuum. Its metal has taken up no more water there, so the other levels include any that it then binds. The etchant's waters are arranged as in a further search, for forms with fewer hydrogen bonds, whose softer vibrations lower the free energy. ", "cluster": {"centre": "Ti2", "centre's_charge": 1.67, "centre's_neighbours": [{"atoms": "Ti2–N1", "group": "NH₂, which leaves", "length_ang": 1.842, "bond_order": 1.2, "charge": -0.86, "hydrogen_bonds_accepted": 0}, {"atoms": "Ti2–F3", "group": "F", "length_ang": 1.781, "bond_order": 0.84, "charge": -0.48, "hydrogen_bonds_accepted": 0, "angle_from_the_leaving_atom": 108}, {"atoms": "Ti2–F4", "group": "F", "length_ang": 1.782, "bond_order": 0.84, "charge": -0.48, "hydrogen_bonds_accepted": 0, "angle_from_the_leaving_atom": 108}, {"atoms": "Ti2–F5", "group": "F", "length_ang": 1.799, "bond_order": 0.78, "charge": -0.51, "hydrogen_bonds_accepted": 0, "angle_from_the_leaving_atom": 109}], "highest_filled_eV": -10.51, "lowest_empty_eV": 0.064}, "etchant_with_its_waters": {"molecules": "HO₂⁻ + 3 H₂O", "highest_filled_eV": -8.871, "imaginary_modes_counted_as_real_per_cm": ["54i"]}}, "mechanism": "binding first: the metal takes a new group, beside its waters or in place of one, and the bond breaks afterwards", "lowest_path_found": [{"point": "the reactants' complex", "molecules": "TiH₅NO₂F₃⁻ + H₂O₂ + H₂O", "free_energy_at_25_C_kJ_per_mol": {"ωB97M-V": -138.6, "PBE0-D3(BJ)": -124.0, "r²SCAN-D4": -134.2, "LC-ωPBE-D3(BJ)": -131.7, "ωB97M-V in C-PCM": -147.5}, "energy_without_thermal_terms_by_ωB97M-V_kJ_per_mol": -232.5, "centre": "Ti2", "centre's_charge": 1.45, "centre's_neighbours": [{"atoms": "Ti2–N5", "group": "NH₃, which leaves", "length_ang": 2.217, "bond_order": 0.35, "charge": -0.79, "hydrogen_bonds_accepted": 0}, {"atoms": "Ti2–F1", "group": "F", "length_ang": 1.927, "bond_order": 0.52, "charge": -0.59, "hydrogen_bonds_accepted": 1, "angle_from_the_leaving_atom": 160}, {"atoms": "Ti2–F3", "group": "F", "length_ang": 1.89, "bond_order": 0.59, "charge": -0.62, "hydrogen_bonds_accepted": 0, "angle_from_the_leaving_atom": 85}, {"atoms": "Ti2–F4", "group": "F", "length_ang": 1.93, "bond_order": 0.51, "charge": -0.61, "hydrogen_bonds_accepted": 1, "angle_from_the_leaving_atom": 83}, {"atoms": "Ti2–O8", "group": "O", "length_ang": 1.662, "bond_order": 1.83, "charge": -0.76, "hydrogen_bonds_accepted": 0, "angle_from_the_leaving_atom": 96}, {"atoms": "Ti2–O9", "group": "OH₂", "length_ang": 2.519, "bond_order": 0.12, "charge": -0.78, "hydrogen_bonds_accepted": 0, "angle_from_the_leaving_atom": 78}]}, {"point": "saddle 1", "what": "Between the two ends of its descents, Ti2–O7 forms.", "unstable_mode_per_cm": "102i", "that_mode_mostly_changes": ["Ti2–O7"], "free_energy_at_25_C_kJ_per_mol": {"ωB97M-V": -103.5, "PBE0-D3(BJ)": -94.1, "r²SCAN-D4": -104.7, "LC-ωPBE-D3(BJ)": -98.4, "ωB97M-V in C-PCM": -118.4}, "energy_without_thermal_terms_by_ωB97M-V_kJ_per_mol": -196.0, "centre": "Ti2", "centre's_charge": 1.5, "centre's_neighbours": [{"atoms": "Ti2–N5", "group": "NH₃, which leaves", "length_ang": 2.234, "bond_order": 0.34, "charge": -0.79, "hydrogen_bonds_accepted": 0}, {"atoms": "Ti2–F1", "group": "F", "length_ang": 1.879, "bond_order": 0.63, "charge": -0.6, "hydrogen_bonds_accepted": 0, "angle_from_the_leaving_atom": 166}, {"atoms": "Ti2–F3", "group": "F", "length_ang": 1.845, "bond_order": 0.69, "charge": -0.57, "hydrogen_bonds_accepted": 0, "angle_from_the_leaving_atom": 87}, {"atoms": "Ti2–F4", "group": "F", "length_ang": 1.959, "bond_order": 0.45, "charge": -0.63, "hydrogen_bonds_accepted": 1, "angle_from_the_leaving_atom": 78}, {"atoms": "Ti2–O7", "group": "OH(O)", "length_ang": 2.827, "bond_order": 0.08, "charge": -0.43, "hydrogen_bonds_accepted": 0, "angle_from_the_leaving_atom": 92}, {"atoms": "Ti2–O8", "group": "O", "length_ang": 1.682, "bond_order": 1.65, "charge": -0.78, "hydrogen_bonds_accepted": 1, "angle_from_the_leaving_atom": 90}]}, {"point": "intermediate 1", "what": "an intermediate with the bond whole, and a new group other than water on the metal", "molecules": "TiH₅NO₃F₃⁻ + 2 H₂O", "free_energy_at_25_C_kJ_per_mol": {"ωB97M-V": -134.5, "PBE0-D3(BJ)": -118.8, "r²SCAN-D4": -128.2, "LC-ωPBE-D3(BJ)": -129.8, "ωB97M-V in C-PCM": -138.7}, "energy_without_thermal_terms_by_ωB97M-V_kJ_per_mol": -215.8, "centre": "Ti2", "centre's_charge": 1.44, "centre's_neighbours": [{"atoms": "Ti2–N5", "group": "NH₃, which leaves", "length_ang": 2.23, "bond_order": 0.34, "charge": -0.79, "hydrogen_bonds_accepted": 0}, {"atoms": "Ti2–F1", "group": "F", "length_ang": 1.96, "bond_order": 0.45, "charge": -0.6, "hydrogen_bonds_accepted": 2, "angle_from_the_leaving_atom": 82}, {"atoms": "Ti2–F3", "group": "F", "length_ang": 1.88, "bond_order": 0.61, "charge": -0.62, "hydrogen_bonds_accepted": 0, "angle_from_the_leaving_atom": 85}, {"atoms": "Ti2–F4", "group": "F", "length_ang": 1.885, "bond_order": 0.61, "charge": -0.62, "hydrogen_bonds_accepted": 0, "angle_from_the_leaving_atom": 161}, {"atoms": "Ti2–O6", "group": "OH(O)", "length_ang": 2.61, "bond_order": 0.1, "charge": -0.42, "hydrogen_bonds_accepted": 0, "angle_from_the_leaving_atom": 81}, {"atoms": "Ti2–O8", "group": "O", "length_ang": 1.661, "bond_order": 1.82, "charge": -0.77, "hydrogen_bonds_accepted": 0, "angle_from_the_leaving_atom": 95}]}, {"point": "saddle 2", "what": "Between the two ends of its descents, Ti2–N5 breaks.", "unstable_mode_per_cm": "66i", "that_mode_mostly_changes": ["Ti2–N5"], "free_energy_at_25_C_kJ_per_mol": {"ωB97M-V": -100.2, "PBE0-D3(BJ)": -87.3, "r²SCAN-D4": -103.0, "LC-ωPBE-D3(BJ)": -91.9, "ωB97M-V in C-PCM": -115.5}, "energy_without_thermal_terms_by_ωB97M-V_kJ_per_mol": -190.4, "centre": "Ti2", "centre's_charge": 1.46, "centre's_neighbours": [{"atoms": "Ti2–N5", "group": "NH₃, which leaves", "length_ang": 2.569, "bond_order": 0.15, "charge": -0.85, "hydrogen_bonds_accepted": 1}, {"atoms": "Ti2–F1", "group": "F", "length_ang": 1.913, "bond_order": 0.54, "charge": -0.62, "hydrogen_bonds_accepted": 1, "angle_from_the_leaving_atom": 77}, {"atoms": "Ti2–F3", "group": "F", "length_ang": 1.88, "bond_order": 0.61, "charge": -0.61, "hydrogen_bonds_accepted": 0, "angle_from_the_leaving_atom": 78}, {"atoms": "Ti2–F4", "group": "F", "length_ang": 1.864, "bond_order": 0.65, "charge": -0.59, "hydrogen_bonds_accepted": 0, "angle_from_the_leaving_atom": 84}, {"atoms": "Ti2–O7", "group": "OH(O)", "length_ang": 2.278, "bond_order": 0.23, "charge": -0.39, "hydrogen_bonds_accepted": 0, "angle_from_the_leaving_atom": 84}, {"atoms": "Ti2–O8", "group": "O", "length_ang": 1.677, "bond_order": 1.72, "charge": -0.74, "hydrogen_bonds_accepted": 1, "angle_from_the_leaving_atom": 172}]}, {"point": "the products' complex", "molecules": "TiHO₃F₃²⁻ + NH₄⁺ + 2 H₂O", "free_energy_at_25_C_kJ_per_mol": {"ωB97M-V": -157.1, "PBE0-D3(BJ)": -154.0, "r²SCAN-D4": -173.0, "LC-ωPBE-D3(BJ)": -150.1, "ωB97M-V in C-PCM": -172.7}, "energy_without_thermal_terms_by_ωB97M-V_kJ_per_mol": -245.7, "centre": "Ti2", "centre's_charge": 1.54, "centre's_neighbours": [{"atoms": "Ti2–N5", "group": "NH₄, which leaves", "length_ang": 4.029, "bond_order": 0, "charge": -0.62, "hydrogen_bonds_accepted": 0}, {"atoms": "Ti2–F1", "group": "F", "length_ang": 1.892, "bond_order": 0.59, "charge": -0.62, "hydrogen_bonds_accepted": 0}, {"atoms": "Ti2–F3", "group": "F", "length_ang": 1.915, "bond_order": 0.55, "charge": -0.6, "hydrogen_bonds_accepted": 1}, {"atoms": "Ti2–F4", "group": "F", "length_ang": 1.881, "bond_order": 0.63, "charge": -0.6, "hydrogen_bonds_accepted": 0}, {"atoms": "Ti2–O6", "group": "O(O)", "length_ang": 1.906, "bond_order": 0.68, "charge": -0.48, "hydrogen_bonds_accepted": 1}, {"atoms": "Ti2–O7", "group": "O(O)", "length_ang": 1.894, "bond_order": 0.73, "charge": -0.51, "hydrogen_bonds_accepted": 0}, {"atoms": "Ti2–O9", "group": "OH", "length_ang": 1.959, "bond_order": 0.62, "charge": -0.88, "hydrogen_bonds_accepted": 1}]}], "barrier": {"at_25_C_kJ_per_mol": {"ωB97M-V": 38.4, "PBE0-D3(BJ)": 36.7, "r²SCAN-D4": 31.2, "LC-ωPBE-D3(BJ)": 39.8, "ωB97M-V in C-PCM": 32.0}, "range_over_the_methods_kJ_per_mol": 8.6, "that_range_as_percent_of_ωB97M-V's_barrier": 22, "by_ωB97M-V_it_runs": "from the reactants' complex to saddle 2", "its_parts_by_ωB97M-V_kJ_per_mol": {"energy_in_a_vacuum": 21.1, "the_continuum": 21.0, "zero_point_energy": -4.6, "thermal_enthalpy": -0.9, "minus_T_times_entropy": 1.8}, "the_same_rise_by_the_structures'_B3LYP-D4_kJ_per_mol": 40.7}, "rates": [{"celsius": 25, "barrier_by_ωB97M-V_kJ_per_mol": 38.4, "log10_of_the_rate_per_second_with_1_mol_per_L_of_etchant": {"ωB97M-V": 6.1, "PBE0-D3(BJ)": 6.4, "r²SCAN-D4": 7.3, "LC-ωPBE-D3(BJ)": 5.8, "ωB97M-V in C-PCM": 7.2}}, {"celsius": 80, "barrier_by_ωB97M-V_kJ_per_mol": 38.8, "log10_of_the_rate_per_second_with_1_mol_per_L_of_etchant": {"ωB97M-V": 7.1, "PBE0-D3(BJ)": 7.4, "r²SCAN-D4": 8.2, "LC-ωPBE-D3(BJ)": 6.9, "ωB97M-V in C-PCM": 8.1}}], "another_path": {"mechanism": "binding first: the metal takes a new group, beside its waters or in place of one, and the bond breaks afterwards", "points": ["the reactants' complex", "saddle 1", "intermediate 1", {"point": "saddle 3", "what": "Between the two ends of its descents, H13 moves from O6 to O10 and H14 moves from O10 to O8.", "unstable_mode_per_cm": "695i", "that_mode_mostly_changes": ["O10–H14", "O8–H14", "O10–H13", "O6–H13"], "free_energy_at_25_C_kJ_per_mol": {"ωB97M-V": -92.1, "PBE0-D3(BJ)": -86.6, "r²SCAN-D4": -110.9, "LC-ωPBE-D3(BJ)": -87.1, "ωB97M-V in C-PCM": -109.8}, "energy_without_thermal_terms_by_ωB97M-V_kJ_per_mol": -169.8, "centre": "Ti2", "centre's_charge": 1.55, "centre's_neighbours": [{"atoms": "Ti2–N5", "group": "NH₃, which leaves", "length_ang": 2.308, "bond_order": 0.28, "charge": -0.81, "hydrogen_bonds_accepted": 0}, {"atoms": "Ti2–F1", "group": "F", "length_ang": 1.825, "bond_order": 0.75, "charge": -0.53, "hydrogen_bonds_accepted": 0, "angle_from_the_leaving_atom": 92}, {"atoms": "Ti2–F3", "group": "F", "length_ang": 1.922, "bond_order": 0.53, "charge": -0.59, "hydrogen_bonds_accepted": 2, "angle_from_the_leaving_atom": 80}, {"atoms": "Ti2–F4", "group": "F", "length_ang": 1.855, "bond_order": 0.68, "charge": -0.57, "hydrogen_bonds_accepted": 0, "angle_from_the_leaving_atom": 81}, {"atoms": "Ti2–O6", "group": "OH(O)", "length_ang": 2.29, "bond_order": 0.26, "charge": -0.44, "hydrogen_bonds_accepted": 0, "angle_from_the_leaving_atom": 80}, {"atoms": "Ti2–O8", "group": "OH", "length_ang": 1.758, "bond_order": 1.29, "charge": -0.75, "hydrogen_bonds_accepted": 0, "angle_from_the_leaving_atom": 164}], "other_changing_bonds": [{"atoms": "O6–H13", "length_ang": 1.11, "bond_order": 0.53}, {"atoms": "O8–H14", "length_ang": 1.116, "bond_order": 0.53}, {"atoms": "O10–H13", "length_ang": 1.346, "bond_order": 0.32}, {"atoms": "O10–H14", "length_ang": 1.336, "bond_order": 0.32}]}, {"point": "intermediate 2", "what": "an intermediate with the bond whole, and a new group other than water on the metal", "molecules": "TiH₅NO₃F₃⁻ + 2 H₂O", "free_energy_at_25_C_kJ_per_mol": {"ωB97M-V": -135.2, "PBE0-D3(BJ)": -126.0, "r²SCAN-D4": -145.6, "LC-ωPBE-D3(BJ)": -126.4, "ωB97M-V in C-PCM": -152.7}, "energy_without_thermal_terms_by_ωB97M-V_kJ_per_mol": -225.2, "centre": "Ti2", "centre's_charge": 1.54, "centre's_neighbours": [{"atoms": "Ti2–N5", "group": "NH₃, which leaves", "length_ang": 2.245, "bond_order": 0.34, "charge": -0.79, "hydrogen_bonds_accepted": 0}, {"atoms": "Ti2–F1", "group": "F", "length_ang": 1.877, "bond_order": 0.63, "charge": -0.59, "hydrogen_bonds_accepted": 0, "angle_from_the_leaving_atom": 83}, {"atoms": "Ti2–F3", "group": "F", "length_ang": 1.939, "bond_order": 0.51, "charge": -0.61, "hydrogen_bonds_accepted": 1, "angle_from_the_leaving_atom": 82}, {"atoms": "Ti2–F4", "group": "F", "length_ang": 1.86, "bond_order": 0.68, "charge": -0.57, "hydrogen_bonds_accepted": 0, "angle_from_the_leaving_atom": 174}, {"atoms": "Ti2–O6", "group": "O(O)", "length_ang": 1.988, "bond_order": 0.62, "charge": -0.49, "hydrogen_bonds_accepted": 1, "angle_from_the_leaving_atom": 88}, {"atoms": "Ti2–O8", "group": "OH", "length_ang": 1.817, "bond_order": 1.04, "charge": -0.78, "hydrogen_bonds_accepted": 0, "angle_from_the_leaving_atom": 87}]}, {"point": "saddle 4", "what": "Between the two ends of its descents, Ti2–O6 forms, Ti2–N5 breaks and H13 moves from O6 to N5.", "unstable_mode_per_cm": "92i", "that_mode_mostly_changes": ["Ti2–N5", "N5–H13"], "free_energy_at_25_C_kJ_per_mol": {"ωB97M-V": -100.3, "PBE0-D3(BJ)": -93.9, "r²SCAN-D4": -113.4, "LC-ωPBE-D3(BJ)": -91.4, "ωB97M-V in C-PCM": -116.4}, "energy_without_thermal_terms_by_ωB97M-V_kJ_per_mol": -182.8, "centre": "Ti2", "centre's_charge": 1.54, "centre's_neighbours": [{"atoms": "Ti2–N5", "group": "NH₃, which leaves", "length_ang": 2.827, "bond_order": 0.09, "charge": -0.84, "hydrogen_bonds_accepted": 1}, {"atoms": "Ti2–F1", "group": "F", "length_ang": 1.877, "bond_order": 0.62, "charge": -0.6, "hydrogen_bonds_accepted": 0, "angle_from_the_leaving_atom": 74}, {"atoms": "Ti2–F3", "group": "F", "length_ang": 1.911, "bond_order": 0.55, "charge": -0.59, "hydrogen_bonds_accepted": 1, "angle_from_the_leaving_atom": 77}, {"atoms": "Ti2–F4", "group": "F", "length_ang": 1.87, "bond_order": 0.65, "charge": -0.59, "hydrogen_bonds_accepted": 0, "angle_from_the_leaving_atom": 82}, {"atoms": "Ti2–O6", "group": "OH(O)", "length_ang": 2.903, "bond_order": 0.04, "charge": -0.45, "hydrogen_bonds_accepted": 0, "angle_from_the_leaving_atom": 58}, {"atoms": "Ti2–O7", "group": "O(O)", "length_ang": 1.912, "bond_order": 0.76, "charge": -0.5, "hydrogen_bonds_accepted": 0, "angle_from_the_leaving_atom": 80}, {"atoms": "Ti2–O8", "group": "OH", "length_ang": 1.783, "bond_order": 1.14, "charge": -0.74, "hydrogen_bonds_accepted": 0, "angle_from_the_leaving_atom": 175}], "other_changing_bonds": [{"atoms": "N5–H13", "length_ang": 1.822, "bond_order": 0.1}]}, "the products' complex"], "barrier_at_25_C_kJ_per_mol": {"ωB97M-V": 46.5, "PBE0-D3(BJ)": 37.4, "r²SCAN-D4": 32.3, "LC-ωPBE-D3(BJ)": 44.6, "ωB97M-V in C-PCM": 37.7}}, "net_reaction": {"about": "That bond's reaction with the neutral reagent, between separate molecules in the continuum with no explicit water, each at 1 mol/L but for water, which is pure. Against eight measured equilibria, ωB97M-V's net reactions are 28 kJ/mol (109%) too favourable for the four in which HF replaces a borate's OH, and 6 (47%) off on average for the rest.", "smiles": "OO + [NH2][Ti]([F])([F])[F] >> N + O[O][Ti]([F])([F])[F]", "free_energy_at_25_C_kJ_per_mol": {"ωB97M-V": -51.8, "PBE0-D3(BJ)": -50.0, "r²SCAN-D4": -66.4, "LC-ωPBE-D3(BJ)": -50.0, "CCSD(T)": -53.4, "ωB97M-V in C-PCM": -53.6}, "energy_without_thermal_terms_by_ωB97M-V_kJ_per_mol": -63.2}, "other_saddles_or_held_points": {"about": "These are the structures' own B3LYP-D4 energies, with no thermal terms, above the reactants' complex. None is on the paths above.", "list": [{"between": ["the products' complex", "an intermediate with the bond whole, and a new group other than water on the metal"], "is_a_saddle": true, "energy_kJ_per_mol": 43.5, "changing_bonds_ang": ["Ti–N 2.96"]}, {"between": ["the reactants' complex", "the products' complex"], "is_a_saddle": true, "energy_kJ_per_mol": 71.4, "changing_bonds_ang": ["Ti–N 3.14", "Ti–O 2.45"]}, {"between": ["the reactants' complex", "intermediate 2"], "is_a_saddle": true, "energy_kJ_per_mol": 76.2, "changing_bonds_ang": ["Ti–O 2.12", "O–H 1.46", "O–H 1.45", "O–H 1.06", "O–H 1.23", "O–H 1.06", "O–H 1.19"]}, {"between": ["intermediate 2", "an intermediate with the bond whole, and a new group other than water on the metal"], "is_a_saddle": true, "energy_kJ_per_mol": 83.9, "changing_bonds_ang": ["Ti–O 2.80"]}]}, "starts_in_the_search": 8421, "series": ["MF₃–NH₂, in which what changes is the element M", "TiF₃–NH₂ with each etchant"], "structures_ang": {"the separate cluster": ["N 1.036 0.097 -0.439", "Ti -0.671 -0.037 0.241", "F -1.174 1.593 0.752", "F -1.703 -0.790 -1.002", "F -0.643 -1.096 1.694", "H 1.429 -0.546 -1.132", "H 1.726 0.779 -0.114"], "the reactants' complex": ["F 1.130 0.742 1.551", "Ti -0.398 1.408 0.583", "F -1.549 1.180 2.065", "F 0.413 0.904 -1.094", "N -2.263 1.431 -0.615", "O 1.514 -2.301 0.467", "O 2.321 -1.596 1.431", "O -0.155 3.053 0.581", "O -0.962 -1.044 0.470", "O 2.168 -0.967 -1.735", "H -2.128 1.851 -1.538", "H -2.602 0.478 -0.768", "H 1.818 -1.912 -0.406", "H 1.858 -0.719 1.513", "H -1.424 -1.259 1.294", "H -3.017 1.948 -0.157", "H -0.130 -1.570 0.499", "H 1.897 -1.378 -2.570", "H 1.509 -0.248 -1.570"], "saddle 1": ["F 0.366 0.832 3.241", "Ti -0.595 0.350 1.700", "F -2.204 0.109 2.571", "F -0.396 2.194 1.069", "N -1.758 0.301 -0.206", "O 1.953 2.195 0.042", "O 1.839 0.786 0.330", "O 0.027 -1.174 1.356", "O 0.036 -2.510 -0.946", "O 0.942 -0.180 -1.999", "H -1.121 0.373 -1.005", "H -2.291 -0.563 -0.331", "H 1.071 2.497 0.379", "H 1.549 0.411 -0.552", "H 0.042 -2.083 -0.042", "H -2.417 1.079 -0.279", "H 0.682 -3.229 -0.892", "H 1.615 -0.290 -2.688", "H 0.660 -1.097 -1.747"], "intermediate 1": ["F -0.798 0.928 -1.385", "Ti -0.513 1.687 0.400", "F 0.515 1.793 1.970", "F 0.252 3.229 -0.370", "N -0.821 -0.439 0.998", "O 1.792 0.713 -0.343", "O 1.697 0.186 -1.683", "O -2.032 2.184 0.851", "O -2.708 -0.921 -1.900", "O 2.472 -1.479 1.049", "H -1.018 -0.517 1.998", "H -0.006 -1.029 0.813", "H 2.033 -0.098 0.187", "H 0.732 0.319 -1.849", "H -2.226 -1.716 -2.173", "H -1.611 -0.861 0.503", "H -2.008 -0.251 -1.743", "H 2.176 -1.433 1.972", "H 2.074 -2.295 0.705"], "saddle 2": ["F -0.577 1.245 -0.500", "Ti -0.233 -0.537 -1.106", "F -0.481 -2.400 -1.063", "F -1.125 -0.294 -2.726", "N -2.609 -0.718 -0.145", "O -0.576 -1.164 2.037", "O 0.423 -0.848 1.052", "O 1.389 -0.402 -1.507", "O 3.290 1.031 -0.241", "O 1.263 1.563 1.518", "H -3.029 0.013 0.436", "H -3.002 -1.611 0.166", "H -1.403 -0.964 1.554", "H 0.578 1.839 0.876", "H 2.639 0.504 -0.780", "H -2.989 -0.567 -1.084", "H 0.792 0.048 1.367", "H 2.082 1.503 0.963", "H 3.568 1.759 -0.817"], "the products' complex": ["F -2.852 0.646 -2.319", "Ti -1.882 0.586 -0.696", "F -0.401 -0.008 -1.754", "F -3.248 1.627 0.070", "N 1.902 -0.786 -0.513", "O -1.586 -0.558 0.801", "O -2.521 -1.122 -0.182", "O 1.884 1.759 0.692", "O -0.653 1.991 -0.102", "O 0.391 -2.340 1.316", "H 2.103 0.105 -0.006", "H 2.736 -1.138 -0.989", "H 1.140 -0.577 -1.189", "H 0.925 1.868 0.422", "H 1.875 1.753 1.661", "H -1.076 2.623 0.499", "H 1.531 -1.488 0.163", "H -0.372 -1.732 1.129", "H 0.104 -3.209 0.998"], "saddle 3": ["F -0.435 2.944 -0.533", "Ti -0.094 1.312 0.209", "F -0.075 0.391 -1.478", "F 0.531 1.919 1.846", "N 2.152 1.480 -0.297", "O 0.632 -0.760 0.860", "O 1.298 -1.509 -0.173", "O -1.665 0.724 0.735", "O -1.937 -1.740 -1.666", "O -1.613 -1.677 1.091", "H 2.523 2.384 0.008", "H 2.705 0.760 0.173", "H -0.320 -1.304 1.029", "H -1.805 -0.361 0.959", "H -1.343 -0.970 -1.751", "H 2.344 1.396 -1.298", "H 0.926 -1.101 -0.985", "H -1.874 -1.995 1.967", "H -1.950 -1.893 -0.695"], "intermediate 2": ["F 0.500 2.020 -2.420", "Ti -0.344 0.594 -1.537", "F 0.561 -0.647 -2.721", "F -1.841 0.714 -2.634", "N 1.599 0.475 -0.419", "O -0.879 -1.084 -0.616", "O -0.552 -2.360 -1.207", "O -0.995 1.481 -0.091", "O -0.162 -1.430 1.949", "O -0.309 1.216 2.530", "H 1.878 1.382 -0.038", "H 2.353 0.163 -1.035", "H -0.469 -1.336 1.007", "H -0.010 -2.074 -1.980", "H -0.804 -2.018 2.373", "H 1.563 -0.179 0.367", "H -0.275 0.228 2.459", "H -1.041 1.403 3.138", "H -0.774 1.452 0.875"], "saddle 4": ["F -0.941 1.239 -0.826", "Ti -0.095 -0.435 -0.864", "F 0.092 -0.223 1.025", "F -0.934 -0.695 -2.515", "N -2.704 -0.912 0.113", "O -1.238 -3.103 -0.793", "O -0.033 -2.335 -0.659", "O 1.591 -0.106 -1.344", "O 3.060 1.789 -0.196", "O 1.528 1.787 2.063", "H -3.613 -1.260 -0.206", "H -2.704 0.091 -0.093", "H -1.914 -2.437 -0.496", "H 0.929 1.073 1.743", "H 2.181 0.595 -0.932", "H -2.701 -0.997 1.132", "H 2.579 1.866 0.668", "H 0.965 2.571 2.146", "H 3.954 1.493 0.034"]}, "run_times": ["search by a learned potential (OrbMol-v2) plus a model of solvation, 5 runs (12 to 19 atoms): 128 to 1,433 s each on 16 vCPUs (AMD EPYC).", "convergence of saddles, with the descents to their ends, by B3LYP-D4 in C-PCM water, in PySCF, 11 runs (19 atoms): 364 to 1,036 s each on 8 vCPUs (AMD EPYC).", "relaxation of the lowest candidates by B3LYP-D4 in C-PCM water, in PySCF, 6 runs (19 atoms): 34 to 668 s each on 8 vCPUs (AMD EPYC, Intel Xeon).", "vibrations by B3LYP-D4 in C-PCM water, in PySCF, 12 runs (19 atoms): 352 to 770 s each on 16 vCPUs (AMD EPYC, Intel Xeon).", "def2-TZVPD single points in PySCF, in four functionals in SMD water, and in ωB97M-V also in C-PCM and a vacuum, 25 runs (4 to 19 atoms): 14 to 1,172 s each on 4 vCPUs (AMD EPYC, Intel Xeon).", "search by a learned potential (OrbMol-v2) plus a model of solvation, 4 runs (4 to 7 atoms): 14 to 135 s each on 4 vCPUs (AMD EPYC).", "relaxation of the lowest candidates by B3LYP-D4 in C-PCM water, in PySCF, 6 runs (4 to 12 atoms): 19 to 139 s each on 4 vCPUs (AMD EPYC, Intel Xeon).", "vibrations by B3LYP-D4 in C-PCM water, in PySCF, 6 runs (4 to 12 atoms): 12 to 170 s each on 4 vCPUs (AMD EPYC).", "search by a learned potential (OrbMol-v2) plus a model of solvation, with no result as it stopped with an error: 42 s on 16 vCPUs (Intel Xeon)."]}